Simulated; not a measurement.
{"formula": "LaCuAu4In2", "space_group": "R-3m", "property": "electric field gradients and quadrupole couplings", "method": {"name": "r²SCAN", "program": "dft", "known_error": "These runs use's own PAW data, which differ from the ground state's."}, "notes": ["The gradients are for atoms at rest. Vzz is the tensor's principal value of largest size. A coupling is the size of eQVzz/h, for the isotope's tabulated quadrupole moment Q (Stone, IAEA, INDC(NDS)-0833, 2021). A site's number counts its element's sites in the structure's order.", "Spin–orbit coupling is left out, which can move the gradients at and beside Au and In. In our tests it moved some heavy elements' by next to nothing, and Bi's in Bi₂Se₃ by over half."], "caution": "Some of these results are doubtful; see the notes after them.", "structure": {"cell": {"a": 4.582, "c": 27.433}, "sites": [["La", "3a", 0, 0, 0], ["Cu", "3b", 0, 0, 0.5], ["Au", "6c", 0, 0, 0.1368], ["Au", "6c", 0, 0, 0.3976], ["In", "6c", 0, 0, 0.2399]], "relaxed_in": "r²SCAN", "starting_structure": "a calculated one from the Alexandria database"}, "values": {"sites": {"La": {"Vzz_1e21_V_per_m2": 1.56, "asymmetry": 0.0, "isotope": "139La", "quadrupole_coupling_size_MHz": 7.76, "highest_NQR_line_MHz": 1.66}, "Cu": {"Vzz_1e21_V_per_m2": 1.56, "asymmetry": 0.0, "isotope": "63Cu", "quadrupole_coupling_size_MHz": 8.28, "highest_NQR_line_MHz": 4.14}, "Au1": {"Vzz_1e21_V_per_m2": 4.67, "asymmetry": 0.0, "Vzz_axis": "along c (towards a neighbouring In)", "isotope": "197Au", "quadrupole_coupling_size_MHz": 61.8, "highest_NQR_line_MHz": 30.9}, "Au2": {"Vzz_1e21_V_per_m2": 4.45, "asymmetry": 0.0, "Vzz_axis": "along c (towards a neighbouring Cu)", "isotope": "197Au", "quadrupole_coupling_size_MHz": 58.9, "highest_NQR_line_MHz": 29.4}, "In": {"Vzz_1e21_V_per_m2": 2.86, "asymmetry": 0.0, "isotope": "115In", "quadrupole_coupling_size_MHz": 53.5, "highest_NQR_line_MHz": 8.91}}}, "ground_state": {"method": "r²SCAN", "program": "dft", "energy_above_hull_meV_per_atom": 62, "magnetic_order": "none"}, "notes_on_the_results": {"notes": ["At Au2, a coarser mesh of k-points changes the gradient by 7%.", "By Löwdin's projections in the DFT code, Au1's d orbitals hold 9.71 electrons, and dxy + dx²−y² − (dxz + dyz)/2 − dz² is +0.01, with z along the axis of Vzz; Au2's d orbitals hold 9.63 electrons, and dxy + dx²−y² − (dxz + dyz)/2 − dz² is −0.03, with z along the axis of Vzz. These counts move charge from anions to cations, so they compare only between sites with like neighbours, and to about 0.03 electron. A positive imbalance makes Vzz more positive, but uneven p orbitals, which aren't counted, often outweigh it.", "The gradient at Au1 and Au2 is less sure than the known error says. Those of linear gold(I) were 11 to 38% too small, and those of square-planar gold(III) up to 1.9 mm/s off, most of all where the measured one is near zero.", "At La, Cu and In, a coarser mesh of k-points may change the gradient by up to a quarter, or by 0.04 × 10²¹ V/m² where it is small."]}, "run_times": {"this_property": ["r²SCAN single point with electric field gradients (8 atoms, 2,700 k-points): 93 s on 4 vCPUs (Intel Xeon).", "r²SCAN single point with electric field gradients on a coarser k-mesh as a check (8 atoms, 1,372 k-points): 78 s on 4 vCPUs (Intel Xeon).", "r²SCAN single point (8 atoms, 578 k-points): 23 s on 4 vCPUs (AMD EPYC).", "Together these used 13 vCPU-minutes."]}}